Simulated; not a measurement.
{"formula": "GeS2", "space_group": "P4_2/nmc", "property": "large polarons", "method": {"name": "r²SCAN+rVV10, by Fröhlich's model and Feynman's solution of it, from the band masses, the Born charges and the vibrations at Γ, with the response to a field in r²SCAN", "program": "dft", "known_error": "In our tests on six simple semiconductors and halides, the electrons' coupling lay within 20% of the value that follows from measurements in five (listed by Devreese, arXiv:cond-mat/0004497) and was half of it in CuCl (whose measured phonon we took from memory), and holes, edges of d or f bands and compounds of Pb, Bi or Po weren't tested."}, "notes": ["Masses are in electron masses, at the polar phonons' energy from each band edge, and α is the Fröhlich coupling. The model leaves out short-range forces, which can trap a carrier whatever its α.", "Here k is in the reciprocal vectors of the cell that is given.", "The remaining notes are on the crystal's structure and ground state.", "A real form can lie above another if it is made at high pressure or temperature. DFT can also misrank two forms, as r²SCAN puts rutile above anatase, and hcp Co above bcc.", "The gap in r²SCAN+rVV10 is typically 20 to 30% too narrow, by our tests."], "caution": "The crystal's structure or ground state is in some doubt; see the notes after the results.", "values": {"electron_frohlich_coupling": 0.552, "electron_polaron_binding_meV": 20, "electron_polaron_mass_m_e": 0.27, "hole_frohlich_coupling": 1.4, "hole_polaron_binding_meV": 51, "hole_polaron_mass_m_e": 1.8, "mean_longitudinal_polar_phonon_meV": 36}, "structure": {"origin_choice": 2, "cell": {"a": 3.476, "c": 11.006}, "sites": [["Ge", "2a", 0.75, 0.25, 0.75], ["S", "4d", 0.25, 0.25, 0.1221]], "relaxed_in": "r²SCAN+rVV10", "starting_structure": "a calculated one from the Materials Project"}, "ground_state": {"method": "r²SCAN+rVV10", "program": "dft", "energy_above_hull_meV_per_atom": 26, "magnetic_order": "none"}, "notes_on_the_results": {"notes": ["ε∞ is 5.63 and ε₀ is 8.51, and 1/ε∞ − 1/ε₀, as a mean over directions, is 0.0565. The longitudinal polar modes that screen most lie between 17 and 49 meV.", "Electrons, at Γ: the conductivity mass is 0.24, and α uses ⟨√m⟩² = 0.24. Summed over the polar modes, α is 0.55, and with a mean phonon of 36 meV the length √(ħ/2mω) is 21.0 Å. The polaron is bound by 19.8 meV, and its mass is 0.27.", "Holes, at a point near k = (0.42, 0, 0.25): the conductivity mass is 1.1, and α uses ⟨√m⟩² = 1.9. Summed over the polar modes, α is 1.40, and with a mean phonon of 36 meV the length √(ħ/2mω) is 7.5 Å. The polaron is bound by 51.0 meV, and its mass is 1.8. With the band's anisotropy, the coupling is taken to add to the polaron's mass as α = 2.48 would in a round band. By direction and band, the masses run from about 0.40 to 21 or more, so one mass stands for them only roughly.", "The remaining notes are on the crystal's structure and ground state.", "The crystal lies 26 meV per atom above another structure of this formula, a measured one (COD 1528803) in space group I-42d, whose strongest bonds, judged by their lengths, form a three-dimensional network."]}, "run_times": {"this_property": ["r²SCAN+rVV10 finite-difference Γ-point phonons with their ground state (6 atoms, 128 k-points): 15 s on 16 vCPUs (Intel Xeon).", "r²SCAN DFPT permittivity and Born charges with their ground state (6 atoms, 128 k-points, 432-point k-mesh for the density and further k-points of its own for the field's response): 62 s on 4 vCPUs (AMD EPYC).", "r²SCAN+rVV10 single point with band energies, 2 runs (6 atoms, 64 k-points): 11 s (bands at 49 k-points) and 14 s (bands at 196 k-points) on 4 vCPUs (AMD EPYC).", "Together these used 9.8 vCPU-minutes."]}}